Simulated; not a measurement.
{"formula": "BiPtSbO6", "space_group": "P-31c", "property": "Bader charges", "method": {"name": "r²SCAN, with Bader's analysis of the density", "program": "our DFT code", "known_error": "In our tests on over 100 crystals, our DFT code's and VASP's mean charges of an element differed by 0.01 e in the median, and by about 0.3 e at most, in perchlorates, where our DFT code's match a calculation with all the electrons."}, "notes": ["A Bader charge is not an oxidation state: in a salt it's usually smaller, and in an alloy it also counts how the atoms share the space.", "Our own script averages the atoms' charges, and gives any maximum of the density on a bond between two like atoms of a non-metal or metalloid to those atoms.", "The values leave out spin–orbit coupling.", "The remaining notes are on the crystal's structure and ground state.", "In our tests on compounds of Rh, Ir, Pd, Pt or Au with oxygen or a halogen, the gap in r²SCAN was typically 30 to 50% narrower than HSE06's, which may itself be too wide.", "With spin–orbit coupling a gap in r²SCAN is usually too narrow, so it needn't be nearer the real one than the gap without."], "structure": {"cell": {"a": 5.282, "c": 9.945}, "sites": [["Bi", "2b", 0, 0, 0], ["Pt", "2c", "1/3", "2/3", 0.25], ["Sb", "2d", "2/3", "1/3", 0.25], ["O", "12i", 0.0019, 0.3643, 0.6407]], "relaxed_in": "r²SCAN", "starting_structure": "a calculated one from the Alexandria database"}, "values": {"mean_charges_e": {"Bi": 2.12, "Pt": 1.64, "Sb": 3.01, "O": -1.13}, "mean_basin_volumes_Å3": {"Bi": 17.9, "Pt": 12.6, "Sb": 9.2, "O": 13.4}}, "ground_state": {"method": "r²SCAN", "program": "our DFT code", "energy_above_hull_meV_per_atom": 7, "magnetic_order": "none"}, "run_times": {"this_property": ["Our DFT code, r²SCAN single point with Bader charges (18 atoms, 196 k-points): 19 s on 4 vCPUs (AMD EPYC)."]}}